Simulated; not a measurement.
{"formula": "CdSe", "space_group": "P6_3mc", "property": "Raman spectrum", "method": {"name": "harmonic modes at Γ, from force constants by displacements in r²SCAN+rVV10, and Born charges and Raman tensors by perturbation theory in r²SCAN, with Placzek's formula for a powder's areas at 532 nm and 300 K, off resonance", "program": "The DFT code, with our own scripts for the modes, their symmetries and their areas", "known_error": "In our tests on 40 insulators, half of 110 measured Raman lines were met within 1.4%, and nine in ten within 7%."}, "notes": ["Strongest means of largest area. Widths aren't calculated, and a narrow line may stand taller.", "Stability away from Γ wasn't calculated.", "The remaining notes are on the crystal's structure and ground state.", "A crystal with this formula and space group has been made, but this one began from another, predicted structure, and needn't have the same arrangement of atoms."], "caution": "Some of these results are doubtful; see the notes after them.", "values": {"lines_allowed_by_symmetry": 10, "strongest_line_cm-1": null, "strongest_line_percent_of_area": null, "strongest_line_efficiency_1e-9_per_cm_per_sr": null, "total_efficiency_1e-9_per_cm_per_sr": null, "lines": [{"frequency_cm-1": 26, "symmetry": "E2", "area_percent_of_strongest": null, "kinetic_energy_and_motion": "Cd 63%, Se 37%"}, {"frequency_cm-1": 167, "symmetry": "A1", "area_percent_of_strongest": null, "kinetic_energy_and_motion": "Se 59%, Cd 41%; stretches Cd–Se"}, {"frequency_cm-1": 168, "symmetry": "E1", "area_percent_of_strongest": null, "kinetic_energy_and_motion": "Se 59%, Cd 41%; stretches Cd–Se"}, {"frequency_cm-1": 170, "symmetry": "E2", "area_percent_of_strongest": null, "kinetic_energy_and_motion": "Se 62%, Cd 38%; stretches Cd–Se"}, {"frequency_cm-1": 188, "symmetry": "A1", "area_percent_of_strongest": null, "kinetic_energy_and_motion": "Se 85%, Cd 15%; stretches Cd–Se"}], "other_lines_cm-1": [27, 31, 123, 172, 174], "optical_modes_by_where_symmetry_allows_them": {"Raman": "4E2", "Raman and infrared": "3A1 + 3E1", "neither Raman nor infrared": "4B1"}, "mean_electronic_permittivity": 6.44}, "measured": ["Measured on CdSe (wurtzite, P63mc): electronic permittivity 5.8.", "Measured on CdSe (wurtzite, P63mc): electronic permittivity 6.35.", "Measured on CdSe (wurtzite, P63mc): electronic permittivity 6.1 (averaged)."], "structure": {"cell": {"a": 4.316, "c": 14.088}, "sites": [["Cd", "2a", 0, 0, 0], ["Cd", "2b", "1/3", "2/3", 0.2502], ["Se", "2a", 0, 0, 0.1876], ["Se", "2b", "1/3", "2/3", 0.4379]], "relaxed_in": "r²SCAN+rVV10", "starting_structure": "a calculated one from the Open Quantum Materials Database"}, "ground_state": {"method": "r²SCAN+rVV10", "program": "dft", "energy_above_hull_meV_per_atom": 0, "magnetic_order": "none"}, "notes_on_the_results": {"notes": ["Of the 10 lines, 5 are described in full.", "The program's own bound on the numerical error of the Raman tensors, in r²SCAN, stayed over a quarter of their largest entry on the meshes that were tried. That happens where the bands are light and the gap is narrow, and here the gap on the k-mesh is about 1.1 eV. So the lines' areas are unsettled, and nothing that rests on them counts as a value.", "Its lines under 50 cm⁻¹ aren't counted among the strongest, in the shares or in the efficiencies. They lie close to the laser's own line, and their areas go nearly as the inverse square of an unsure frequency. As calculated, and in percent of the strongest line above 50 cm⁻¹, those areas are under 1 at 26, 98 at 27 and 3 at 31 cm⁻¹.", "By the unsettled areas, the line of largest area above 50 cm⁻¹, at 170 cm⁻¹ and of symmetry E2, has an efficiency of 63.9 × 10⁻⁹ per cm and steradian, and 42% of the area of all the transverse lines above 50 cm⁻¹. Together, they have 152 in the same unit.", "The Raman tensors hadn't settled with the k-points and the real-space grids. The DFT code bounds their error by 143% of the largest entry, and a strength goes as their square.", "With a least direct gap of only 1.05 eV in r²SCAN+rVV10, the Raman strengths are rough, and in our test a gap of 1.2 eV gave ZnO the wrong strongest line. They grow fast as a gap narrows, so any error in the gap shows in them, and a laser of 2.33 eV that is near the real gap, or above it, gives other strengths, by resonance.", "Polar modes are given at their transverse frequencies, with only the Raman area that is scattered near those. Their longitudinal and oblique waves scatter at other frequencies, up to 206 cm⁻¹, and are left out of the lines, the total and the shares.", "The remaining notes are on the crystal's structure and ground state.", "At its size, the gap in r²SCAN+rVV10 is typically 20 to 40% too narrow, by our tests, and can be under half the real one."]}, "run_times": {"this_property": ["r²SCAN+rVV10 finite-difference Γ-point phonons with their ground state (8 atoms, 147 k-points): 3.6 min on 16 vCPUs (Intel Xeon).", "r²SCAN DFPT permittivity and Born charges with their ground state, 2 runs (8 atoms): 78 s (147 k-points, 400-point k-mesh for the field's response in a reduced basis) and 3.8 min (576 k-points, 1,944-point k-mesh for the field's response in a reduced basis) on 16 vCPUs (AMD EPYC).", "r²SCAN DFPT Raman tensors and χ⁽²⁾ with their ground state, 2 runs (8 atoms, 400-point k-mesh for the field's response in a reduced basis): 18 min (72 k-points) and 29 min (147 k-points) on 16 vCPUs.", "Together these used 15 vCPU-hours."]}}